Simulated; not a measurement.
{"formula": "Ga2GeTe", "space_group": "I-42d", "property": "point defect", "of": {"defect": "Ni on Ga's site"}, "method": {"name": "HSE06 supercell at one k-point, with the atoms held where r²SCAN+rVV10 left them after a search in PBEsol, and corrected for its size", "program": "VASP 6.6.1, with our DFT code for the band gap and the permittivities, our DFT code for the step to the valence-band top, and pydefect 0.10.1 for the correction", "known_error": "Twelve levels of V to Ni in five semiconductors, none an oxide or halide, lay 0.2 eV too near the valence band on average and up to 0.75. Any check of this hybrid's levels against measurement, here or in the notes, used r²SCAN's step from the supercell's highest filled level to the valence-band top. None was repeated with the hybrid's own step, which is used here. That step is calculated in our DFT code, and is taken to be the same in VASP."}, "notes": ["Charges from +1 to −3 were calculated, in a supercell of 48 atoms whose images lie 11.1 Å apart. There, at one mean-value k-point, away from Γ, VASP relaxed 22 defect structures with PBEsol, and then, with r²SCAN+rVV10, the best at each charge that the defect held. A relaxation stops, often at its first step in the second functional, once it is predicted to gain under 4 meV more in the first or 8 meV in the second, and that gain is counted. One that runs out of steps may have up to 50 meV left. The size correction (after Kumagai and Oba) uses a static permittivity of 15.7 to 16.3 by axis.", "Only the nearest neighbours are listed, so longer bonds may be left out.", "The remaining notes are on the crystal's structure and ground state.", "Without spin–orbit coupling, a narrow gap in r²SCAN+rVV10 of a compound of Sb, Te, Hg or Tl can be too wide as well as too narrow.", "With spin–orbit coupling a gap in r²SCAN+rVV10 is usually too narrow, so it needn't be nearer the real one than the gap without."], "caution": "Some of these results are doubtful; see the notes after them.", "structure": {"cell": {"a": 5.934, "c": 11.879}, "sites": [["Ga", "8d", 0.2056, 0.25, 0.125], ["Ge", "4a", 0, 0, 0], ["Te", "4b", 0, 0, 0.5]], "relaxed_in": "r²SCAN+rVV10", "starting_structure": "a calculated one from the Alexandria database"}, "values": {"host_band_gap_eV": 1.13, "stable_charges": [0, -1, -2], "transition_levels": [{"charges": "0/-1", "above_valence_band_eV": null, "below_conduction_band_eV": null}, {"charges": "-1/-2", "above_valence_band_eV": 0.92, "below_conduction_band_eV": 0.22}]}, "ground_state": {"method": "r²SCAN+rVV10", "program": "our DFT code", "energy_above_hull_meV_per_atom": 0, "magnetic_order": "none"}, "notes_on_the_results": {"notes": ["VASP then ran HSE06 on five of the defect's structures and on the perfect cell, with the atoms held. Those are the states that were stable in r²SCAN or might become so, and the hybrid hasn't tested any other charge. The valence-band top is the perfect cell's highest level, moved by HSE06's own step from its k-point to the true top, and the gap of 1.1 eV is HSE06's by our DFT code. These values leave out spin–orbit coupling, which narrows the ground state's gap by 0.17 eV. The step from the perfect cell's highest filled level to the valence-band top is 0.43 eV, by two HSE06 runs in our DFT code on r²SCAN+rVV10's structures: the perfect supercell at its one k-point, and the crystal's own cell on a k-mesh. Having only one k-point shifts that level, usually downwards through the exact exchange, and counting the step from it cancels that error.", "A carrier is widely spread in the hybrid. In so small a cell its exchange with itself and the size correction then make its level too deep, so that isn't settled. In our tests such acceptors came out 0.15 to 0.35 eV deeper than measured.", "As the Fermi level rises through the gap, the defect's charge goes from 0 to −1, then −2. (0/−1) isn't settled, and came out 0.27 eV above the valence-band top and 0.86 eV below the conduction-band bottom. (−1/−2) lies 0.92 eV above the valence-band top and 0.22 eV below the conduction-band bottom. No positive state was found to be stable in the gap (though the crossing (+1/0) lies only 0.39 eV inside the valence band).", "Counting from the valence-band top, the study from r²SCAN+rVV10's energies, in the same gap, has (0/−1) at 0.21 eV; (−1/−2) at 0.80 eV.", "At a charge of −1, with two unpaired electrons and 72% of the atoms' spin on one Ni, it has 2 Ge at 2.32 Å and 2 Te at 2.51 Å, where Ga had 2 Ge at 2.43 Å and 2 Te at 2.73 Å, and lies 0.3 Å off the site. At a charge of −2, with one unpaired electron and 86% of the atoms' spin on one Ni, it has 2 Ge at 2.28 Å and 2 Te at 2.48 Å, where Ga had 2 Ge at 2.43 Å and 2 Te at 2.73 Å, and lies 0.3 Å off the site. At a charge of 0, with one unpaired electron and 84% of the atoms' spin on one Ni, it has 2 Ge at 2.32 Å and 2 Te at 2.50 Å, where Ga had 2 Ge at 2.43 Å and 2 Te at 2.73 Å, and lies 0.3 Å off the site.", "At a charge of 0 a carrier has a wide orbital, which in so small a cell gains up to 0.10 eV too much by exchange with itself, so it may be bound that much less.", "Where Ni has a partly filled d or f shell, its levels are less sure, since its structures and spins are r²SCAN's, and a hybrid too can misplace such a shell. That near the conduction-band bottom, and at so high a charge, (−1/−2) may not lie in the gap at all, given the error of the correction for the cell's size."]}, "run_times": {"this_property": ["Our DFT code, r²SCAN single point, 2 runs (8 atoms): 12 s (75 k-points) and 16 s (200 k-points) on 4 vCPUs (Intel Xeon).", "Our DFT code, r²SCAN single point with band energies, 3 runs (8 atoms): from 6 s (5×5×5 k-mesh, bands at 4 k-points) to 23 s (147 k-points, bands at 3 k-points) on 4 vCPUs, summing to 51 s.", "Our DFT code, HSE06 single point with band energies (8 atoms, 75 k-points, bands at 3 k-points): 58 s on 16 vCPUs (AMD EPYC).", "Our DFT code, r²SCAN DFPT Γ-point phonons, permittivity and Born charges with their ground state (8 atoms, 200 k-points, further k-points of its own for the field's response): 3.3 min on 4 vCPUs (AMD EPYC 9R45).", "pydefect, finite-size charge corrections, 28 runs: 2 to 3 s each on 4 vCPUs, summing to 64 s.", "Our DFT code, HSE06 single point of the perfect supercell for the step to the valence-band top (48 atoms, 1 k-point): 27 s on 16 vCPUs (Intel Xeon).", "Our DFT code, HSE06 single point with band edges for the step to the valence-band top (8 atoms, 125 k-points): 24 s on 16 vCPUs (Intel Xeon).", "Its runs, timed or not, include those on the perfect crystal, and the semilocal search for the defect's structures."]}}